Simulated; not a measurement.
{"formula": "Na3CeY2S6", "space_group": "C2/m", "property": "electric field gradients and quadrupole couplings", "method": {"name": "r²SCAN", "program": "dft", "known_error": "In our tests on 74 crystals, none a known magnet or with a U, 83 quadrupole couplings lay typically 10% from the measured ones, but small ones can be far off, and in four salts with nearly degenerate d orbitals Fe's Mössbauer splittings were mostly 1.6 to 3 times too large."}, "notes": ["The gradients are for atoms at rest. Vzz is the tensor's principal value of largest size. A coupling is the size of eQVzz/h, for the isotope's tabulated quadrupole moment Q (Stone, IAEA, INDC(NDS)-0833, 2021). A site's number counts its element's sites in the structure's order.", "Spin–orbit coupling is left out, which can move the gradients at and beside Ce. In our tests it moved some heavy elements' by next to nothing, and Bi's in Bi₂Se₃ by over half.", "The gradients are those of the magnetic state, whose order, uneven filling of the orbitals or slight distortion can give a site a gradient or an asymmetry that the structure's symmetry forbids. Where it makes a site's atoms differ, the largest is given. An NQR line leaves out the hyperfine field of that order, which would split it.", "The remaining notes are on the crystal's structure and ground state.", "r²SCAN leaves the 4f electron of trivalent Ce at the Fermi level, which can make an insulator a metal. A partly filled 4f shell has several states in r²SCAN, and a calculation can end in one that is up to 0.1 eV per atom above the lowest.", "Beside the open 4f shell of trivalent Ce, Eu or Yb, the gap in r²SCAN usually opens at the 4f levels, and was 4 to 8 times too narrow in our tests on five oxides.", "r²SCAN can choose the wrong magnetic order, or give one to a crystal that really has none."], "caution": "Some of these results are doubtful; see the notes after them.", "structure": {"cell": {"a": 6.999, "b": 12.124, "c": 7.022, "beta": 109.44}, "sites": [["Na", "2a", 0, 0, 0], ["Na", "4g", 0, 0.3338, 0], ["Ce", "2d", 0, 0.5, 0.5], ["Y", "4h", 0, 0.1668, 0.5], ["S", "4i", 0.2341, 0, 0.7312], ["S", "8j", 0.2483, 0.3285, 0.7301]], "relaxed_in": "r²SCAN", "starting_structure": "a calculated one from the Alexandria database"}, "values": {"sites": {"Na1": {"Vzz_1e21_V_per_m2": -0.33, "asymmetry": 0.11, "Vzz_axis": "towards a neighbouring S", "isotope": "23Na", "quadrupole_coupling_size_MHz": 0.841, "highest_NQR_line_MHz": 0.422}, "Na2": {"Vzz_1e21_V_per_m2": 0.168, "asymmetry": 0.97, "isotope": "23Na", "quadrupole_coupling_size_MHz": 0.423, "highest_NQR_line_MHz": 0.242}, "Ce": {"Vzz_1e21_V_per_m2": null}, "Y": {"Vzz_1e21_V_per_m2": 1.45, "asymmetry": 0.09}, "S1": {"Vzz_1e21_V_per_m2": -0.99, "asymmetry": 0.12, "isotope": "33S", "quadrupole_coupling_size_MHz": 1.66, "highest_NQR_line_MHz": 0.833}, "S2": {"Vzz_1e21_V_per_m2": -0.96, "asymmetry": 0.29, "isotope": "33S", "quadrupole_coupling_size_MHz": 1.6, "highest_NQR_line_MHz": 0.814}}}, "ground_state": {"method": "r²SCAN", "program": "dft", "energy_above_hull_meV_per_atom": 4, "magnetic_order": "ferromagnetic", "kind_of_order_is_decided_in_this_method": false}, "notes_on_the_results": {"notes": ["In 10²¹ V/m², Vzz comes out as +4.64 (asymmetry 0.08) at Ce. That isn't given as a value, since the f shell may be partly filled, and this calculation can't be relied on for which of its orbitals are filled.", "Where the asymmetry is near 1, Vzz's sign and axis say little.", "The remaining notes are on the crystal's structure and ground state.", "The magnetic order is undecided, since the lowest states are too close to rank with confidence."]}, "run_times": {"this_property": ["r²SCAN single point with electric field gradients (12 atoms, 160 k-points, spin-polarised): 28 s on 16 vCPUs (Intel Xeon)."]}}